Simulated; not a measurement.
{"formula": "La3CTe2", "space_group": "C2/c", "property": "band gap", "method": {"name": "HSE06, without phonons or spin–orbit coupling, but for the values that name the coupling", "program": "dft", "known_error": "In our tests HSE06 closed several narrow gaps, of up to 0.3 eV, and an optical one of 0.75 eV. A zero can also be false where the real crystal has a lower symmetry."}, "notes": ["The calculation keeps the crystal's symmetry, so it could miss a gap that needs orbitals or charges to order, or atoms to pair."], "values": {"band_gap_eV": 0.0, "band_gap_with_spin_orbit_eV": 0.0}, "structure": {"cell": {"a": 14.189, "b": 6.369, "c": 8.227, "beta": 106.74}, "sites": [["La", "4e", 0, 0.0515, 0.25], ["La", "8f", 0.1295, 0.4986, 0.5659], ["C", "4e", 0, 0.4432, 0.25], ["Te", "8f", 0.1792, 0.0017, 0.0893]], "relaxed_in": "r²SCAN+rVV10", "starting_structure": "a calculated one from the Alexandria database"}, "ground_state": {"method": "r²SCAN+rVV10", "program": "dft", "energy_above_hull_meV_per_atom": 90, "band_gap_eV": 0.0, "band_gap_with_spin_orbit_eV": 0.0, "magnetic_order": "none"}, "notes_on_the_results": {"notes": ["When HSE06 is made self-consistent with spin–orbit coupling, there is still no gap."]}, "run_times": {"this_property": ["HSE06 single point with band energies (12 atoms, 48 k-points, bands at 6 k-points): 25 s on 16 vCPUs (AMD EPYC).", "r²SCAN+SOC single point with band energies (12 atoms, 96 k-points, with a search for the band edges over many further k-points): 55 s on 16 vCPUs (Intel Xeon).", "HSE06+SOC single point with band energies (12 atoms, 48 k-points, bands at 1 k-point): 4.5 min on 32 vCPUs (Intel Xeon).", "r²SCAN single point (12 atoms, 30 k-points): 18 s on 4 vCPUs (Intel Xeon).", "r²SCAN single point (12 atoms, 240 k-points): 27 s on 16 vCPUs (Intel Xeon).", "r²SCAN single point with band energies (12 atoms, 144 k-points, bands at 206 k-points): 56 s on 16 vCPUs (Intel Xeon).", "Together these used 3.1 vCPU-hours."]}}